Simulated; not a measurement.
{"step": "SiH3OCH(CH2N(CH3)2)(CH3)* → dmap* + SiH3*", "abbreviations": {"dmap": "1-dimethylamino-2-propoxide, C5H12NO"}, "face": "NiSi(010)", "about": "Part of a network of reactions for the thermal atomic layer deposition of NiSi on itself. The slab was cut from the crystal at rev-vdW-DF2's lattice (a = 5.156, b = 3.364, c = 5.600 Å), and is 6.7 Å thick, with its lowest 40% of atoms held and Ni and Si outermost. In rev-vdW-DF2 its surface energy is 16% above that of the lowest face that was tried, (111), at chemical potentials midway between those of the film's equilibria with its two neighbouring solids. In rev-vdW-DF2's tests of this slab with Cl, CO and an adatom, a finer k-mesh than the energies' moved an energy of adsorption by up to 0.01 eV (0.9%), a wider cell (where the site was the same) by 0.05 eV (3.9%), and more held layers by 0.03 eV (2.3%), where the percentages are of those energies' mean size. Large adsorbates in the wide cell also shift the top atoms sideways, by up to 0.5 Å, which those tests don't cover. ", "method": "Plane-wave PAW DFT in our DFT code. rev-vdW-DF2 made the structures and vibrations, from starts that learned potentials proposed, and r²SCAN+rVV10, optB88-vdW and RPBE are single points on those structures. optB88-vdW is close kin to rev-vdW-DF2, so their agreement shows little, and RPBE has no dispersion, so it binds large fragments too weakly. A star marks what is adsorbed. Each fragment is alone in its cell on a clean face, where a film that grows is crowded and rough. Energies are electronic, with no zero-point energy unless they say so. The slab is Ni40Si40, with its lowest 32 atoms held, in a cell of 1.16 nm² by 25 Å, with a dipole correction. Its k-mesh is 2×2 shifted for structures and 3×3 shifted for energies, which are extrapolated from a Gaussian smearing of 0.2 eV. Each energy had a search for lower electronic states. rev-vdW-DF2's also tested for a magnet, and the other methods have spin only where it found one. Wavenumbers are with the slab held still, so by the reduced mass the stretch of a bond to one of its atoms is too low, by up to about half where that atom is much the lighter. Reactants and products are each at their lowest found, and apart, from runs that aren't among those timed here. For a metal complex that any cycle doses, a whole silane, H2, O2, O3 and N2O, that is only among the forms in which it lands from the gas. Free molecules and solids were relaxed in rev-vdW-DF2 too, in cells and meshes of their own, and each method has one cutoff for them and the slab. Atoms count as bonded within 1.22 times the sum of their covalent radii plus 0.1 Å, and hollows of different stacking aren't told apart.", "search": "The learned potential PET-MAD began 18 scans and 40 guesses with the bonds half made, and refined the lowest, which it also tried at 24 other places. Another learned potential climbed from 32 copies of the lowest tops. DFT tried 2 of the lowest paths, and a lower one may exist. Moves between sites and conformers are taken to be faster than the step. One calculator jumped between all these structures, which is the likely cause of any warning on its trajectory's energy.", "known_errors": ["Against 15 barriers of small molecules on Ru, Rh, Ir and NiAl, derived from measurements (three are those of functionals that match molecular beams, one of them RPBE), the mean absolute error was 0.41 eV (46% of the mean size) in rev-vdW-DF2, 0.50 (55%) in r²SCAN+rVV10, 0.35 (39%) in optB88-vdW and 0.16 (18%) in RPBE. On average rev-vdW-DF2 put the 7 from the gas 0.56 eV (77%) too low, the 5 splittings on the surface 0.29 eV (31%) too low and the 3 recombinations 0.28 eV (22%) too high. In rev-vdW-DF2, 29 differences between them of over 0.2 eV (0.87 on average) were 58% off, and 86% had the right sign. So rev-vdW-DF2 missed our pass mark (0.2 eV and 25%, with differences under 50% off and 85% right in sign). RPBE met it. Trends between faces are barely tested. No measured case had a halogen, a precursor or a large ligand, or was on Mo or a silicide.", "A random 162 steps were searched again on PET-MAD alone, about three times as hard and from another seed. In rev-vdW-DF2 its top was over 0.1 eV lower (about 14% of a typical barrier) in 24, and that much higher in 11. Only 10 of the lower ones were converged saddles that lead to the products, and those were at most 0.5 eV lower.", "As a test of the program alone, VASP made r²SCAN+rVV10 single points on the same structures for 1099 steps of smaller fragments without spin. Its barriers differed from our DFT code's by a mean 0.004 eV (0.6% of their mean size), and by at most 0.03."], "outcome": "The top is a saddle that was converged on DFT's forces, with a negative curvature along its mode. DFT relaxations from its two sides gave the structures before and after it. Those could stop at 0.05 eV/Å, so either may be a shelf and no true minimum.", "top_above_the_reactants_eV": {"rev-vdW-DF2": 0.01, "r²SCAN+rVV10": 0.06, "optB88-vdW": -0.05, "RPBE": 0.01, "range": "0.11 eV, of values near zero (0.11 eV without RPBE)"}, "top_above_the_free_molecule_eV": {"rev-vdW-DF2": -1.61, "r²SCAN+rVV10": -1.95, "optB88-vdW": -1.56, "RPBE": 0.31, "range": "2.26 eV, 166% of their mean size (0.39 eV without RPBE)", "signs": "differ, but only by RPBE's"}, "reaction_energy_eV": {"rev-vdW-DF2": -0.75, "r²SCAN+rVV10": -0.86, "optB88-vdW": -0.83, "RPBE": -0.94, "range": "0.19 eV, 22% of their mean size (0.11 eV without RPBE)", "signs": "agree"}, "rates": {"about": "By transition-state theory, at kT/h over the highest in free energy of the top and the two sides, with no tunnelling, diffusion or count of equivalent paths. Where two fragments meet, a constant is per site, and is to be multiplied by both coverages. The adsorbate's atoms vibrate harmonically on a rigid slab, with imaginary modes and those under 50 cm⁻¹ raised to that, which understates the entropy of what is loosely bound.", "°C": [200, 300, 400], "forward": {"rev-vdW-DF2_zero_point_change_to_the_top_eV": 0.03, "rev-vdW-DF2_prefactor_over_the_top_at_300_°C_per_s": "5.2e+12", "log10_rate_constant_per_s": {"rev-vdW-DF2": [12.2, 12.3, 12.4], "r²SCAN+rVV10": [11.8, 11.9, 12.1], "optB88-vdW": [12.9, 12.9, 12.8], "RPBE": [12.3, 12.3, 12.4], "range": [1.1, 1.0, 0.7], "range_without_RPBE": [1.1, 1.0, 0.7]}}, "backward": {"rev-vdW-DF2_zero_point_change_to_the_top_eV": 0.01, "rev-vdW-DF2_prefactor_over_the_top_at_300_°C_per_s": "1.4e+12", "log10_rate_constant_per_s": {"rev-vdW-DF2": [3.9, 5.3, 6.3], "r²SCAN+rVV10": [2.2, 4.0, 5.2], "optB88-vdW": [3.7, 5.2, 6.2], "RPBE": [1.9, 3.7, 4.9], "range": [2.0, 1.6, 1.4], "range_without_RPBE": [1.7, 1.3, 1.1]}}, "from_the_gas": {"about": "Of an ideal gas that is trapped at every collision, and then either leaves or takes this step, on 15 sites a nm².", "collisions_per_site_and_s_at_10_Pa": [7000.0, 6400.0, 5900.0], "log10_chance_per_collision": {"rev-vdW-DF2": [0.0, 0.0, 0.0], "r²SCAN+rVV10": [0.0, 0.0, 0.0], "optB88-vdW": [0.0, 0.0, 0.0], "RPBE": [-10.8, -10.1, -9.6], "range": [10.8, 10.1, 9.6], "range_without_RPBE": [0.0, 0.0, 0.0]}}}, "in_rev-vdW-DF2": {"apart": {"SiH3OCH(CH2N(CH3)2)(CH3)*": "N to 1 Si; O to 1 Si; Si to 2 Ni and 1 Si; H to 1 Ni (×2)", "dmap*": "O to 1 Si; N to 1 Si", "SiH3*": "Si to 1 Ni and 1 Si; H to 1 Ni"}, "along_the_path": {"before": {"eV_against_the_top_on_the_structures_mesh": -0.04, "parting_O19–Si20_Å": 1.93, "bonded": "N to 1 Si; O to 1 Si; Si to 2 Ni; H to 1 Ni"}, "top": {"eV_against_the_top_on_the_structures_mesh": 0.0, "parting_O19–Si20_Å": 2.2, "bonded": "N to 1 Si; O to 1 Si; Si to 2 Ni; H to 1 Ni"}, "after": {"eV_against_the_top_on_the_structures_mesh": -0.03, "parting_O19–Si20_Å": 2.62, "bonded": "N to 1 Si; O to 1 Si; Si to 2 Ni; H to 1 Ni"}}, "at_the_top": {"bonds_to_the_slab_Å": {"N10–Si(s)": [2.18], "O19–Si(s)": [1.74], "Si20–Ni(s)": [2.27, 2.52], "H22–Ni(s)": [1.61]}, "own_bonds_Å": {"C1–C5": 1.52, "C5–C7": 1.54, "C7–N10": 1.49, "N10–C11": 1.48, "N10–C15": 1.49, "C5–O19": 1.44, "O19–Si20": 2.2, "Si20–H21": 1.49, "Si20–H22": 1.71, "Si20–H23": 1.5}, "bader_charge_e": -0.65, "bader_charges_e": {"C1": 0.03, "C5": 0.45, "C7": 0.29, "N10": -1.06, "C11": 0.27, "C15": 0.27, "O19": -1.36, "Si20": 1.96}, "work_function_eV": {"clean": 5.01, "with_it": 3.63}, "d_band_centre_of_the_bonded_atoms_when_clean_eV": -1.77, "largest_move_of_a_slab_atom_Å": 0.27, "wavenumbers_cm-1": "48 73 85 102 130 148 171 192 227 234 260 275 283 304 319 340 381 415 433 472 497 527 592 703 812 814 853 909 910 934 986 997 1032 1071 1088 1112 1117 1140 1163 1220 1261 1293 1326 1353 1363 1382 1407 1414 1426 1430 1432 1441 1442 1450 1482 2108 2115 2761 2898 2911 2918 2948 2966 2993 3004 3013 3023 3027 3039", "structure_Å": "C1 0.00 0.00 3.54; H2 -0.34 -0.99 3.21; H3 -0.83 0.48 4.08; H4 0.85 -0.12 4.23; C5 0.39 0.87 2.35; H6 -0.47 0.88 1.63; C7 0.76 2.30 2.75; H8 1.75 2.54 2.34; H9 0.81 2.40 3.85; N10 -0.18 3.33 2.24; C11 0.28 4.66 2.70; H12 1.31 4.82 2.38; H13 0.22 4.71 3.80; H14 -0.37 5.44 2.26; C15 -1.55 3.11 2.80; H16 -1.49 3.11 3.90; H17 -1.96 2.16 2.44; H18 -2.20 3.92 2.46; O19 1.51 0.30 1.64; Si20 2.75 -1.50 1.84; H21 1.47 -2.00 2.43; H22 3.41 -3.07 1.73; H23 3.60 -0.95 2.95; Si(s) -0.39 3.27 0.07; Si(s) 1.90 0.66 -0.01; Ni(s) 3.33 -2.88 0.13; Ni(s) 3.93 -0.37 -0.08"}}, "notes": ["In RPBE the reactant lies above the free molecule at this structure, so that method's rates here mean little.", "In optB88-vdW the top lies below the reactants or the products, so the barrier is only the rise to the higher of those."], "doubts": ["Some of these results are doubtful; see the notes after them."], "notes_on_the_results": {"doubts": ["SiH3* has a pose 0.10 eV lower in rev-vdW-DF2 that counts as broken, though its Si–H distance is only 2.08 Å, so its energy depends on where a bond is taken to end.", "On a rigid slab the saddle has no imaginary mode, so its lowest one is left out of the rates.", "On PET-MAD the molecule broke as it landed in 48 of 112 tries, so it probably also has a faster way to split than this one."]}, "run_times": ["a search for a fragment's poses with the learned potential PET-MAD (103 atoms): 1,692 s on 16 vCPUs (AMD EPYC).", "a search for a step's saddles with the learned potential PET-MAD (103 atoms): 1,989 s on 16 vCPUs (Intel Xeon).", "rev-vdW-DF2 search for a saddle and its ends in our DFT code, with the learned potential PET-MAD choosing the steps (103 atoms): 423 s on 16 vCPUs (AMD EPYC).", "rev-vdW-DF2 relaxation of a slab in our DFT code (80 atoms): 40 s on 16 vCPUs (Intel Xeon).", "rev-vdW-DF2 single point on a slab in our DFT code, with a search for lower electronic states, 3 runs (80 to 103 atoms): 38 to 545 s each on 16 vCPUs (AMD EPYC, Intel Xeon).", "r²SCAN+rVV10 single point on a slab in our DFT code, with a search for lower electronic states, 2 runs (80 to 103 atoms): 220 to 477 s each on 16 vCPUs (AMD EPYC, Intel Xeon).", "optB88-vdW single point on a slab in our DFT code, with a search for lower electronic states, 2 runs (80 to 103 atoms): 35 to 71 s each on 16 vCPUs (AMD EPYC).", "RPBE single point on a slab in our DFT code, with a search for lower electronic states, 2 runs (80 to 103 atoms): 28 to 53 s each on 16 vCPUs (AMD EPYC).", "searches for saddles and their ends with a learned potential, and not DFT (103 atoms): 23 s on one shared H100.", "rev-vdW-DF2 force constants of an adsorbate by finite differences in our DFT code, 4 runs (103 atoms): 378 to 841 s each on 16 vCPUs (AMD EPYC)."]}